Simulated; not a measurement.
{"formula": "CaPdPt2", "space_group": "R-3m", "property": "orbital make-up of the electronic states", "method": {"name": "r²SCAN, with Löwdin's projections of the states", "program": "our DFT code", "known_error": "In our tests on 61 crystals, our DFT code and VASP agreed within 0.05 eV on a centre and 1 point on a share nine times in ten, but another choice of orbitals often changes a share by 10 to 60% of itself, and typically moves a centre by 0.1 eV, or by 0.3 for an early metal's d and 0.7 for a metal's p."}, "notes": ["Our DFT code projects the states on free atoms' orbitals, made orthogonal by Löwdin's method, and our own script averages over energy, so counts and shares are approximate.", "A shell's centre is the mean energy of the middle 80% of its filled states, over all its element's atoms, and its marks are the means around their 10% and 90% points. Its count includes its share of the bonds, so a formally empty shell has one too.", "Energies are from the Fermi level, and states are counted down to −12 eV. A shell may have gaps between its marks, so its centre is a mean and needn't be a level. Weight in a distant band can pull a mark far out, and the centre too.", "Densities of states are of both spins, and are converged to about 5%, except beside narrow peaks and in dips. Those at the Fermi level are averaged over about 0.1 eV, so beside a steep edge they take in its tail.", "The rest of the states lies in shells that aren't named, such as most elements' outer s, or in no orbital, as between the atoms. Most metals' empty p shells aren't projected on, so their neighbours' counts and shares take in part of that weight.", "The empty d shell of Ca is projected on for the shares, and not for the counts.", "The d shell of Ca is wide enough to take in part of the neighbours' states, so its weight at the Fermi level can be too high.", "These states are calculated without spin–orbit coupling, which would split Pt 5d."], "structure": {"cell": {"a": 5.358, "c": 26.495}, "sites": [["Ca", "3a", 0, 0, 0], ["Ca", "6c", 0, 0, 0.1405], ["Pd", "3b", 0, 0, 0.5], ["Pd", "6c", 0, 0, 0.3325], ["Pt", "18h", 0.1653, 0.8347, 0.2486]], "relaxed_in": "r²SCAN", "starting_structure": "a calculated one from the Open Quantum Materials Database"}, "values": {"filled_shells": {"Pd 4d": {"electrons_per_atom": 9.4, "centre_eV": -2.8, "lower_mark_eV": -4.9, "upper_mark_eV": -1.0}, "Pt 5d": {"electrons_per_atom": 9.1, "centre_eV": -3.23, "lower_mark_eV": -5.3, "upper_mark_eV": -1.1}}, "states_at_the_fermi_level_per_eV_per_atom": 0.59, "mean_states_per_eV_per_atom_in_ranges_from_the_fermi_level": {"−1.5 to 0 eV": 0.94, "−0.3 to 0 eV": 0.51, "0 to 0.3 eV": 0.58, "0 to 1.5 eV": 0.4}, "shares_at_the_fermi_level_percent": {"Pt 5d": 56, "Pd 4d": 26, "Ca 3d": 4, "the rest": 14}, "states_at_the_fermi_level_per_eV_per_atom_of_its_element": {"Ca 3d": 0.095, "Pd 4d": 0.61, "Pt 5d": 0.67}}, "ground_state": {"method": "r²SCAN", "program": "our DFT code", "energy_above_hull_meV_per_atom": 5, "magnetic_order": "none"}, "notes_on_the_results": {"notes": ["Within 1.5 eV of the Fermi level the density of states, per eV and atom and averaged over about 0.1 eV, is highest (1.86) at −1.45 eV. Within 1.5 eV of the Fermi level it is lowest (0.26) at +1.10 eV."]}, "run_times": {"this_property": ["Our DFT code, r²SCAN single point with density of states, 2 runs (12 atoms, 8×8×8 k-mesh, 15×15×15 k-mesh for the density of states): 32 s each on 16 vCPUs (AMD EPYC).", "Of these, the runs added for the analysis of the shells (methods run: r²SCAN) used 8.5 vCPU-minutes.", "Of these, the runs added for the analysis of the Fermi level (methods run: r²SCAN) used 8.5 vCPU-minutes.", "A calculation may also rest on runs that weren't added for it."]}}